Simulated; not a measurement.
{"formula": "MgAlCrO4", "space_group": "Imma", "property": "dielectric response", "method": {"name": "r²SCAN+U (U = 1 eV on Cr) finite displacements for the vibrations and the Born charges, by forces and Berry phases, and HSE06 perturbation theory for the electronic permittivity, at 0 K, in its magnetic order", "program": "dft", "known_error": "In our tests of this method on magnetic insulators in which HSE06 gave a value, most of them with a U, the electronic permittivity was typically 5% from the measured one (12 crystals, whose mean errors reached 10%), and the static one typically 7% (15, many measured at room temperature, whose mean errors reached 21%)."}, "notes": ["Perturbation theory here doesn't take r²SCAN with spin, so the electronic permittivity is HSE06's, on the same structure.", "The indices and the reflectance, at normal incidence, hold well below the gap and above the vibrations, and the polarisability is by Clausius and Mossotti's relation. A single permittivity is a mean over directions, and the single index and the reflectance follow from the mean electronic permittivity. The principal indices are listed lowest first, and the birefringence is their spread.", "Tensors have x along a and y in the plane of a and b, and a Born tensor is that of the atom at its site's listed position, with a row for each direction of the field. An element's sites are numbered in the structure's order.", "The listed frequencies are harmonic, at Γ and transverse, with each degenerate set given once. Stability away from Γ wasn't calculated.", "The remaining notes are on the crystal's structure and ground state.", "In our tests on oxides, the gap in r²SCAN with a U missed measured ones by 0.5 eV on average, and was about as often too wide as too narrow.", "r²SCAN+U can choose the wrong magnetic order, or give one to a crystal that really has none."], "values": {"static_permittivity": 8.38, "electronic_permittivity": 3.43, "ionic_permittivity": 4.95, "refractive_index": 1.85, "principal_refractive_indices": [1.796, 1.849, 1.908], "birefringence": 0.112, "reflectance_below_the_gap": 0.089, "electronic_polarisability_Å3_per_formula_unit": 7.41, "static_permittivity_tensor": [[8.0, 0, 0], [0, 8.96, 0], [0, 0, 8.18]], "electronic_permittivity_tensor": [[3.22, 0, 0], [0, 3.64, 0], [0, 0, 3.42]], "born_charges_e": [{"site": "Mg", "mean": 2.15, "tensor": [[2.3, 0, 0], [0, 2.0, 0], [0, 0, 2.16]]}, {"site": "Al", "mean": 2.85, "tensor": [[3.09, 0, 0.85], [0, 2.59, 0], [0.99, 0, 2.88]]}, {"site": "Cr", "mean": 2.75, "tensor": [[2.01, 0, 0], [0, 3.55, 0.74], [0, 0.59, 2.71]]}, {"site": "O1", "mean": -1.93, "tensor": [[-1.76, 0, 0], [0, -1.78, -0.14], [0, 0, -2.24]]}, {"site": "O2", "mean": -1.95, "tensor": [[-1.94, 0, -0.08], [0, -2.29, 0], [-0.2, 0, -1.62]]}], "infrared_active_frequencies_cm-1": [224, 245, 264, 269, 295, 341, 446, 447, 456, 474, 480, 491, 513, 516, 561, 591, 632, 648, 662, 686], "permittivity_that_each_adds": [0.02, 0.03, 0.07, 0.13, 0.1, 0.0, 0.64, 0.73, 0.64, 0.61, 0.4, 0.64, 0.19, 0.14, 0.0, 0.01, 0.24, 0.22, 0.15, 0.0], "other_optical_frequencies_cm-1": [231, 290, 304, 313, 341, 355, 387, 412, 434, 457, 465, 537, 547, 559, 559, 638, 638, 643, 721], "highest_polar_longitudinal_frequency_cm-1": 800}, "structure": {"cell": {"a": 5.765, "b": 5.825, "c": 8.265}, "sites": [["Mg", "4e", 0, 0.25, 0.6254], ["Al", "4c", 0.25, 0.25, 0.25], ["Cr", "4a", 0, 0, 0], ["O", "8h", 0, 0.0296, 0.2412], ["O", "8i", 0.2331, 0.25, 0.0198]], "relaxed_in": "r²SCAN+U (U = 1 eV on Cr)", "starting_structure": "a calculated one, made by putting other elements into a structure from the Materials Project or the Crystallography Open Database and relaxing it with the learned potential PET-OMat"}, "ground_state": {"method": "r²SCAN+U", "program": "dft", "energy_above_hull_meV_per_atom": 2, "magnetic_order": "antiferromagnetic"}, "notes_on_the_results": {"notes": ["Of the 4.95 that the ions add to the mean permittivity, 0.73 comes from the vibration at 447 cm⁻¹ (kinetic energy 63% O and 36% Al), 0.64 from that at 446 cm⁻¹ (71% O, 15% Cr and 13% Al) and 0.64 from that at 491 cm⁻¹ (52% O and 37% Al). The lowest vibration that adds 0.1 or more is at 269 cm⁻¹ (46% Mg, 34% Cr and 19% O), and adds 0.13. The polar vibrations' mean frequency, weighted by what each adds and taken over inverse squares, is 454 cm⁻¹.", "The lowest optical vibration's kinetic energy is 66% Cr, 20% O and 14% Al, and the highest one's 100% O.", "The structure's symmetry forbids piezoelectricity.", "For comparison, the crystal was relaxed again and calculated wholly in PBEsol, with a U of 2.8 eV on Cr. Its volume there is 0.3% larger. Its gap on the k-mesh is then 3.26 eV. That gives a mean electronic permittivity of 3.86 and a static one of 8.87, with the lowest vibration at 216 cm⁻¹. That relaxation, and any run in PBEsol with phonons or Berry phases, count in this record's times, but not in its values."]}, "run_times": {"this_property": ["r²SCAN+U finite-difference Γ-point phonons with their ground state (28 atoms, 36 k-points, spin-polarised): 3.4 min on 16 vCPUs (Intel Xeon).", "r²SCAN+U single point with Berry-phase polarisation (28 atoms, 48 k-points, spin-polarised): 13 s on 4 vCPUs (AMD EPYC).", "r²SCAN+U single point with Berry-phase polarisation, 15 runs (28 atoms, 48 k-points, spin-polarised): 10 to 30 s each on 16 vCPUs, summing to 4.6 min.", "HSE06 single point (28 atoms, 8 k-points, spin-polarised): 9 s on 16 vCPUs (AMD EPYC).", "HSE06 DFPT permittivity and Born charges with their ground state (28 atoms, 8 k-points, further k-points of its own for the field's response, spin-polarised): 5.2 min on 16 vCPUs (Intel Xeon).", "PBEsol+U single point (28 atoms, 36 k-points, spin-polarised): 13 s on 4 vCPUs (AMD EPYC).", "PBEsol+U single point (28 atoms, 150 k-points, spin-polarised): 12 s on 16 vCPUs (AMD EPYC).", "PBEsol+U relaxation (28 atoms, 36 k-points, spin-polarised, 5 steps): 10 s on 16 vCPUs (AMD EPYC).", "PBEsol+U single point with band energies, 2 runs (28 atoms, 150 k-points, spin-polarised): 16 s (bands at 26 k-points) and 22 s (bands at 72 k-points) on 16 vCPUs (AMD EPYC).", "PBEsol+U DFPT Γ-point phonons, permittivity and Born charges with their ground state (28 atoms, 36 k-points, further k-points of its own for the field's response, spin-polarised): 2.7 min on 16 vCPUs (Intel Xeon).", "Together these used 4.6 vCPU-hours."]}}